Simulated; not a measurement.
{"property": "capture of carriers at a defect's level", "host": "monoclinic HfO₂", "formula": "HfO2", "space_group": "P2_1/c", "defect": "Fe on a site of Hf", "symbol": "Fe_Hf", "level": "(0/-1)", "series": ["Capture at the levels of Fe_Hf in monoclinic HfO₂", "Capture at the (0/-1) level of Fe_Hf in monoclinic HfO₂, alone and with a neighbouring defect", "Capture at the (0/-1) level of defects on a site of Hf in monoclinic HfO₂", "Capture at the (0/-1) level of Fe on a cation's site, in several hosts"], "method": "Every value is calculated by DFT, and not measured, in our plane-wave PAW DFT code. Each is under its method's name: the screened hybrid HSE06; DD-r²SCAN, which is r²SCAN with a share of 1/ε∞ = 0.22 of unscreened exact exchange; the middle-range hybrid HISS; or plain r²SCAN, whose gap is too narrow. The cell has 144 sites, on r²SCAN's lattice, with one mean-value k-point and smooth cutoffs centred on 510 eV (HSE06 and HISS) and 540 eV (DD-r²SCAN and r²SCAN). Each charge's start came from a search of many sites, shapes and spins in r²SCAN and HSE06. HSE06 relaxed those starts. To find two states that a downhill path joins, one charge's structure is then given the other charge and relaxed. Each method relaxed both states at those spins, and followed each along the line through the minima, with closed shells kept unpolarised. Lower electronic states were searched for at both minima's structures, and not at the other points. The points take a looser SCF tolerance than the default, which moved a test's energy by under 0.2 meV. Where the carrier leaves its orbital on the defect, the difference of the two curves is extended as a straight line. Levels have Kumagai and Oba's correction (Phys. Rev. B 89, 195205), and count from that method's own band edges. The ions beyond the cell are added, as a second vibration that a point charge displaces, to the relaxation energies, Huang–Rhys factors, light, barriers and cross-sections. Cross-sections follow Alkauskas, Yan and Van de Walle (Phys. Rev. B 90, 075202), on each method's anharmonic curves. All take HSE06's electron–phonon coupling with the bands within 26 meV of the edge, uncorrected for the cell's charge, and a point charge's Sommerfeld factor at HSE06's harmonic mean mass. That analysis is by our own code. There is no spin–orbit coupling, dispersion term, vibrational entropy or narrowing of the gap by vibrations.", "lab_check": {"result": "This kind missed most of the marks that were set before it was compared with measurements. Only its levels passed. The figures are HSE06's, mostly for Si, Ge and GaN, and no gate oxide or silicon nitride was checked.", "levels": "Passed in HSE06 and DD-r²SCAN, and missed in the other two. 55 of 57 were found, and missed by 0.13 eV on average (10% of the gap), and by up to 0.67. DD-r²SCAN's missed by 0.13, HISS's by 0.18 and r²SCAN's by 0.28. Differences within a host missed by 0.14 eV, which is 90% of their mean size, though those over 0.2 eV had the right sign in 93% of pairs. The only three in oxides (Ga₂O₃ and ZnO) were all about 0.4 eV too shallow (34 to 71% of their depth). HSE06's gaps of GaN and AlN are 8% too narrow, and the other hybrids' 5 to 16% too wide. Oxides' gaps may be further off.", "relaxation_energies": "Missed. 20 were too large by 0.17 eV on average (53% of the measured mean), as an offset and not a factor, and the other hybrids' were larger still. In GaN about 0.07 eV of that comes from how the measured ones are defined. Changes within a host were good to 28%, and those over 0.1 eV had the right sign in 96% of pairs. Ten phonon energies were 37% too low, largely as they leave out the ions beyond the cell.", "light": "Missed. All 16 energies were too low, by 0.45 eV on average (17%; DD-r²SCAN's missed by 12% and HISS's by 11%) and by up to 1.3 in ZnO, though changes over 0.2 eV within a host all had the right sign. Ten widths in GaN were within 11% on average, but their order was unreliable.", "cross_sections": "Missed badly. 30 of 44 got a value. The 16 that release under three times their relaxation energy were off by a median factor of 10, and by up to 10⁵. The other 14 were off by a median factor of about 6,000, and by up to 10¹⁰ or more, nearly all too low, as were all 7 at attractive centres.", "barriers": "Missed. The cross-sections' own had a value for only 11, which missed by 0.02 eV on average, or as much as their size. Of the 16 classical barriers on the curves, 8 were under 0.1 eV, and the rest were 0.12 to 2.3 eV. So a high barrier or a small cross-section here doesn't show that the real capture is slow."}, "known_error": "A random sample, of 69 levels of 25 defects, was repeated in HSE06 in a cell about twice as large, at one k-point. In gaps over 2 eV the levels moved by 0.3% of the gap on average, the relaxation energies by 1.5% of their mean and the barriers by 5% of theirs. In narrower gaps those were 1.3%, 7% and 27%, the last mostly in a few cases. Cross-sections typically moved under twofold, but at worst by over 10⁵ (in Ge). By the later, fuller set of those repeats, about one in nine distances between the minima, and one in seven Huang–Rhys factors, moved by 10% or more. Searching 26 crossings in all coordinates changed their barriers by about 20% of their mean, and lowered 5 by over 0.1 eV. In a small cell, VASP's HSE06 repeated 172 sums of the two relaxation energies to 0.3% of their mean in the wider gaps, and to 0.5% in the narrower. In one more it ended in another electronic state, and was 55% higher. A barrier that rests on an extended curve is rough. Searching 47 defects again, with three times the random moves, found a state that was over 0.1 eV lower at 5 of their 154 stable charges (3%), all in oxides.", "definitions": "Q is the mass-weighted distance along the straight line from the higher charge's minimum (x = 0) to the lower's (x = 1). A charge's relaxation energy is its energy at the other's structure above its own minimum. Its phonon energy is from the cell's curvature along Q about that minimum, and its Huang–Rhys factor counts the phonons in its relaxation. A barrier on the curves is the least classical energy at which the two states meet, with the carrier at its band's edge. Tunnelling or a crossing off the line can make a real activation energy far lower, and a repulsive centre's field adds to it. Marcus's is (released − λ)²/4λ, for the mean relaxation energy λ, where the two are within twofold. A capture is inverted if it releases more than the final charge's relaxation energy. Light's energies are vertical ones, between the level and that band's edge. They're given where they lie in the gap and both charges keep the carrier on the defect, and don't show that it glows. A width is at half height, for a Gaussian. It takes one vibration along the line for all those in the cell, and so is narrower than they would give wherever soft and stiff ones both take part. A cross-section is for direct capture by many phonons alone, into one final structure, and is the coefficient over √(3kT/m), with the density-of-states mass. It leaves out capture through excited or hydrogen-like states, other vibrations, Auger capture and light, so a real one can be far larger. The carrier is taken to be in its band, though many oxides trap holes by themselves. A host's atom between the sites, with an empty site beside it, has sometimes just swung aside by about 1 Å, with its bonds whole. A small v is a vacancy.", "notes_with_values_in_HSE06_unless_they_name_another_method": ["In this host HSE06 traps a hole with no defect, about 0.11 eV from its band's edge. So a defect binds one only by as much as its level is deeper than that.", "Some of these results are doubtful; see the notes after them."], "band_gap_eV": {"HSE06": 5.72, "DD-r²SCAN": 6.58, "HISS": 6.58, "r²SCAN": 4.59}, "level_above_valence_band_eV": {"HSE06": 0.72, "DD-r²SCAN": 0.93, "HISS": 0.86, "r²SCAN": 0.6}, "distance_between_the_minima_u½Å": {"HSE06": 2.61, "DD-r²SCAN": 2.52, "HISS": 2.52, "r²SCAN": 2.56}, "longest_move_of_an_atom_Å": {"HSE06": 0.19, "DD-r²SCAN": 0.18, "HISS": 0.2, "r²SCAN": 0.2}, "part_of_each_relaxation_energy_from_ions_beyond_the_cell_eV": 0.28, "states": [{"charge": 0, "net_spin_μB": 4, "relaxation_is_a_rough_one_from_an_extended_curve_in": "HSE06, DD-r²SCAN and r²SCAN", "relaxation_energy_eV": {"HSE06": 0.91, "DD-r²SCAN": 0.86, "HISS": 0.91, "r²SCAN": 0.81}, "phonon_energy_meV": {"HSE06": 31, "DD-r²SCAN": 30, "HISS": 32, "r²SCAN": 31}, "Huang_Rhys_factor": {"HSE06": 24.0, "DD-r²SCAN": 23.0, "HISS": 23.0, "r²SCAN": 21.0}}, {"charge": -1, "net_spin_μB": 5, "structure_in_HSE06": "One Fe lies on a 7-fold site of Hf, with 7 O at 1.95 to 2.48 Å.", "relaxation_energy_eV": {"HSE06": 1.2, "DD-r²SCAN": 1.14, "HISS": 1.28, "r²SCAN": 1.11}, "phonon_energy_meV": {"HSE06": 32, "DD-r²SCAN": 32, "HISS": 34, "r²SCAN": 31}, "Huang_Rhys_factor": {"HSE06": 32.0, "DD-r²SCAN": 30.0, "HISS": 32.0, "r²SCAN": 31.0}}], "electron_capture": {"reaction": "Fe_Hf(0) + e⁻ → Fe_Hf(-1)", "centre": "neutral", "energy_released_eV": {"HSE06": 4.99, "DD-r²SCAN": 5.65, "HISS": 5.71, "r²SCAN": 3.98}, "barrier_on_the_curves_eV": {"DD-r²SCAN": "over 2.5", "HISS": "over 2.5"}, "Marcus's_barrier_eV": {"HSE06": "over 2.5", "DD-r²SCAN": "over 2.5", "HISS": "over 2.5", "r²SCAN": 2.37}, "emitted_light_eV": {"HSE06": 3.79, "DD-r²SCAN": 4.51, "HISS": 4.44, "r²SCAN": 2.87}, "its_width_at_0_K_eV": {"HSE06": 0.59, "DD-r²SCAN": 0.57, "HISS": 0.62, "r²SCAN": 0.56}, "doubts_on_the_cross_section": "In HSE06 the capture releases over three times its relaxation energy, where one vibration gives far too little, and other routes usually take over.", "direct_multiphonon_cross_section_at_300_K_cm²": {"HSE06": "under 1e-24", "DD-r²SCAN": "under 1e-24", "HISS": "under 1e-24", "r²SCAN": "under 1e-24"}, "in_HSE06": {"coupling_eV_per_u½Å": 0.0088, "coupling_taken_at": "Fe_Hf(0)", "Sommerfeld_factor_at_300_K": 1.0}}, "hole_capture": {"reaction": "Fe_Hf(-1) + h⁺ → Fe_Hf(0)", "centre": "attractive", "energy_released_eV": {"HSE06": 0.72, "DD-r²SCAN": 0.93, "HISS": 0.86, "r²SCAN": 0.6}, "barrier_rests_on_an_extended_curve_in": "HSE06, DD-r²SCAN and r²SCAN", "barrier_on_the_curves_eV": {"HSE06": 0.01, "DD-r²SCAN": 0.0, "HISS": 0.0, "r²SCAN": 0.02}, "Marcus's_barrier_eV": {"HSE06": 0.03, "DD-r²SCAN": 0.0, "HISS": 0.01, "r²SCAN": 0.03}, "absorbed_light_that_frees_the_carrier_eV": {"HSE06": 1.93, "DD-r²SCAN": 2.07, "HISS": 2.14, "r²SCAN": 1.72}, "doubts_on_the_cross_section": "A value over 1.4e-14 cm² passes what s-wave scattering allows at 300 K, so it only shows that the capture is very fast.", "direct_multiphonon_cross_section_at_300_K_cm²": {"HSE06": 3.1e-14, "DD-r²SCAN": 4.4e-14, "HISS": 4.6e-14, "r²SCAN": 2.7e-14}, "its_range_among_the_hybrids_in_decades": 0.2, "in_HSE06": {"coupling_eV_per_u½Å": 0.01, "coupling_taken_at": "Fe_Hf(0)", "Sommerfeld_factor_at_300_K": 15.0, "coefficient_at_300_K_cm³_per_s": 2.1e-07, "cross_section_cm²": {"150 K": 6.9e-14, "450 K": 1.9e-14}, "its_activation_energy_near_300_K_eV": -0.03}}, "agreement_between_methods": {"the_level_lies": {"in the gap's lower half": "HSE06, DD-r²SCAN, HISS and r²SCAN"}, "the_lower_barrier_on_the_curves_is": {"the hole's": "HSE06, DD-r²SCAN, HISS and r²SCAN"}, "the_electron's_capture_is": {"inverted": "HSE06, DD-r²SCAN, HISS and r²SCAN"}, "the_hole's_capture_is": {"not inverted": "HSE06, HISS and r²SCAN", "inverted": "DD-r²SCAN"}, "range_of_λ_among_the_hybrids_as_percent_of_its_mean": 9}, "atoms_in_HSE06": {"orbital_that_takes_the_carrier": "By Löwdin's projections at x = 0.5 and one k-point, which can make like atoms differ, it has 24% on O2 (mostly p), 19% on Fe1 (mostly d), 18% on O1 (mostly p), 12% on O4 (mostly p) and 10% on O5 (mostly p), and 3% on the half of the atoms that is furthest from the defect.", "bonds_and_near_distances_that_change_most_Å_from_0_to_-1": ["O5–Hf2 2.425 → 2.247", "O4–Fe1 2.020 → 2.195", "O2–Fe1 1.880 → 2.053", "O1–Fe1 1.808 → 1.951", "Hf1–O1 2.137 → 2.023", "O5–Fe1 2.049 → 2.161"], "columns": "atom | place at x = 0, in Å from the defect's middle | move to x = 1, in Å | moments at x = 0 and 1, in μB | Bader charges likewise", "nearest_atoms": ["Fe1 | 0.00 0.00 0.00 | -0.03 -0.05 -0.13 | 3.66 4.24 | 2.02 1.97", "O1 | 1.50 0.99 0.11 | 0.07 0.03 -0.01 | 0.07 0.14 | -1.17 -1.32", "O2 | 0.60 -0.67 1.65 | 0.01 -0.04 0.05 | -0.03 0.12 | -1.18 -1.32", "O3 | 0.96 -1.51 -0.90 | 0.03 -0.02 -0.01 | 0.16 0.14 | -1.31 -1.33", "O4 | -1.57 -1.08 0.68 | -0.12 -0.08 0.10 | -0.01 0.07 | -1.31 -1.39", "O5 | -0.76 1.22 -1.46 | -0.02 0.14 -0.12 | 0.01 0.07 | -1.31 -1.39", "O6 | -1.25 1.54 1.07 | 0.01 -0.02 -0.04 | 0.06 0.05 | -1.37 -1.38", "O7 | -1.40 -1.27 -2.00 | 0.06 0.10 0.09 | 0.01 0.04 | -1.36 -1.38", "Hf1 | 2.76 2.55 -0.65 | -0.02 -0.04 0.03 | 0.01 0.01 | 2.78 2.76", "Hf2 | 0.30 2.94 -2.79 | -0.02 -0.01 0.01 | 0.00 0.00 | 2.76 2.77", "O8 | 0.20 -1.52 4.25 | -0.02 -0.04 0.05 | -0.01 0.00 | -1.36 -1.36"]}, "curves_in_HSE06": {"columns": "x | Q in u½Å | the cell's energy in eV above its own minimum, of Fe_Hf(0) | of Fe_Hf(-1). Brackets mark a point that the curve leaves out, as one charge's electrons are changing their state there or before it, and a dash one that wasn't obtained.", "points": ["-1.52 | -3.97 | 2.632 | 7.225", "-1.17 | -3.05 | 1.431 | 5.104", "-0.81 | -2.12 | 0.633 | 3.388", "-0.45 | -1.16 | 0.174 | 2.044", "0.00 | 0.00 | 0.000 | 0.918", "0.25 | 0.65 | 0.045 | 0.500", "0.50 | 1.30 | 0.170 | 0.215", "0.75 | 1.95 | 0.356 | 0.052", "1.00 | 2.61 | (0.560) | 0.000", "1.41 | 3.66 | (0.705) | 0.131", "1.87 | 4.88 | – | 0.595", "2.34 | 6.10 | – | 1.410", "2.81 | 7.33 | – | 2.628"]}, "host_crystal": {"primitive_cell_Å": ["5.1136 0.0000 -0.0068", "0.0000 5.1816 0.0000", "-0.8647 0.0000 5.2237"], "supercell_matrix": [[-1, 2, -1], [1, 2, 1], [2, -1, -1]], "nearest_image_Å": 12.4, "means_over_directions_in_r²SCAN": {"optical_permittivity": 4.55, "static_permittivity": 17.6, "mean_longitudinal_optical_phonon_meV": 83}, "masses_of_one_band_and_valley_in_HSE06": {"electron": {"density_of_states": 1.6, "harmonic_mean": 1.3}, "hole": {"density_of_states": 3.1, "harmonic_mean": 2.7}}}, "notes_on_the_results": {"notes_with_values_in_HSE06_unless_they_name_another_method": ["In the search for starts Fe_Hf(0) had another spin within 0.1 eV, so its spin is undecided."]}, "run_times": ["HSE06 relaxation and search for lower electronic states in our DFT code, 3 runs (144 atoms): 35 to 58 s each on one H200.", "HSE06 in our DFT code: both charges' relaxations, the points of both curves, and the searches for lower electronic states (144 atoms): 322 s on one H200.", "HSE06 relaxation of the perfect supercell, and band edges in the primitive cell, in our DFT code (144 atoms): 19 s on one H200.", "HSE06 electron–phonon couplings with the band edges in our DFT code (144 atoms): 196 s on one H200.", "DD-r²SCAN in our DFT code: both charges' relaxations, the points of both curves, and the searches for lower electronic states (144 atoms): 404 s on one H100.", "DD-r²SCAN relaxation of the perfect supercell, and band edges in the primitive cell, in our DFT code (144 atoms): 17 s on one H200.", "HISS in our DFT code: both charges' relaxations, the points of both curves, and the searches for lower electronic states (144 atoms): 386 s on one H200.", "HISS relaxation of the perfect supercell, and band edges in the primitive cell, in our DFT code (144 atoms): 49 s on one H200.", "r²SCAN in our DFT code: both charges' relaxations, the points of both curves, and the searches for lower electronic states (144 atoms): 1,178 s on 32 vCPUs (AMD EPYC).", "r²SCAN relaxation of the perfect supercell, and band edges in the primitive cell, in our DFT code (144 atoms): 20 s on 32 vCPUs (AMD EPYC)."]}